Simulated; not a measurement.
{"formula": "Cs2AgP", "space_group": "Cmcm", "property": "relaxed structure and formation energy", "method": {"name": "r²SCAN+rVV10", "program": "dft"}, "notes": ["A learned potential took the relaxation's first steps, and DFT finished it. No distortion of lower symmetry was looked for, except any that an order of spins or orbitals brings, so the crystal may be unstable against one.", "The hull is built from a list of measured and predicted phases of these elements, in the same method. Most of those were relaxed by a learned potential and then loosely by DFT, which in a few left the potential's cell as it was.", "In our tests the cohesive energies of 22 transition metals missed by 0.4 eV per atom on average, and a compound carries its elements' errors in proportion.", "The formation energy is relative to bcc Cs, fcc Ag and black P (measured enthalpies usually start from red P or else from white P, which lies higher).", "Our list of phases has no other structure of this formula, so none was compared.", "The gap in r²SCAN+rVV10 is typically 20 to 30% too narrow, by our tests."], "values": {"formation_energy_eV_per_atom": -0.44, "energy_above_hull_meV_per_atom": 0, "cohesive_energy_eV_per_atom": 2.51, "band_gap_eV": 1.13, "gap_is_direct": false, "least_direct_gap_eV": 1.17, "density_g_per_cm3": 4.97, "volume_Å3_per_atom": 33.78, "magnetic_order": "none", "dimensions_of_bonding": 3, "is_polar": false, "nearest_neighbours_Å": {"Ag–P": 2.44, "Cs–P": 3.66}, "neighbours": {"Cs": "4 P (1 at 3.66, 1 at 3.73 and 2 at 3.76 Å), 1 Cs at 3.72 Å and 2 Ag at 3.73 Å [CsP₄, with angles of 88, 112, 116 and 132°]", "Ag": "2 P at 2.44 Å (180° apart) and 2 Ag at 3.13 Å", "P": "2 Ag at 2.44 Å (80° apart) and 8 Cs (2 at 3.66, 2 at 3.73 and 4 at 3.76 Å)"}, "lowest_mixture_of_other_formulas": [{"formula": "Cs5AgP2", "space_group": "P6_3/mmc", "share_of_atoms": 0.5, "formation_energy_eV_per_atom": -0.396, "structure_is_by_analogy": true}, {"formula": "Cs3Ag3P2", "space_group": "R-3m", "share_of_atoms": 0.5, "formation_energy_eV_per_atom": -0.413, "structure_is_from": "OQMD"}], "energy_above_that_mixture_meV_per_atom": -35}, "structure": {"cell": {"a": 10.896, "b": 7.937, "c": 6.251}, "sites": [["Cs", "8g", 0.1709, 0.3566, 0.25], ["Ag", "4a", 0, 0, 0], ["P", "4c", 0, 0.7638, 0.25]], "relaxed_in": "r²SCAN+rVV10", "before_relaxation": {"source": "a calculated one, made by putting other elements into a structure from the Materials Project or the Crystallography Open Database and relaxing it with the learned potential PET-OMat", "space_group": "Cmcm", "cell": {"a": 11.104, "b": 8.001, "c": 6.563}, "sites": [["Cs", "8g", 0.17, 0.3558, 0.25], ["Ag", "4a", 0, 0, 0], ["P", "4c", 0, 0.7707, 0.25]]}}, "notes_on_the_results": {"notes": ["The relaxed crystal is itself among the listed phases, one built by analogy with a form of K₂AgP.", "No moments survive from a start with parallel spins.", "The band gap is indirect, from Γ to the zone-boundary point k = (0.5, 0.5, 0). The least direct gap lies at Γ. Here k is in the reciprocal axes of the conventional cell."], "on_the_method": {"known_error": "On compounds with a large volume per atom in our tests, it missed measured formation enthalpies by 0.06 eV per atom and volumes by 1.7% on average. Its competing phases and elements may have used any of our builds. Put on one zero, their energies agreed within 0.13 meV per atom in nine of ten, but about one magnetic run in fifty ended in another state."}}, "run_times": {"relaxation_and_ground_state": ["The learned potential PET-MAD, first guess at the structure, which DFT may not use (8 atoms): 14 s on 4 vCPUs (AMD EPYC).", "r²SCAN+rVV10 single point, 2 runs (8 atoms): 9 s (36 k-points, spin-polarised) and 25 s (144 k-points) on 4 vCPUs (Intel Xeon).", "r²SCAN+rVV10 relaxation (8 atoms, 36 k-points, 5 steps): 9 s on 4 vCPUs (Intel Xeon).", "r²SCAN+rVV10 single point with band energies, 2 runs (8 atoms, 36 k-points): 13 s (bands at 53 k-points) and 23 s (bands at 19 k-points) on 4 vCPUs (Intel Xeon).", "Together these used 6.2 vCPU-minutes."]}}